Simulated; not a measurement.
{"formula": "CaZrTi2O7", "space_group": "P-1", "property": "electric field gradients and quadrupole couplings", "method": {"name": "r²SCAN", "program": "dft", "known_error": "In our tests on 74 crystals, 83 quadrupole couplings of various elements lay typically 10% from the measured ones, and within 25% four times in five, though small ones can be far off."}, "notes": ["The gradients are for atoms at rest. Vzz is the tensor's principal value of largest size. A coupling is the size of eQVzz/h, for the isotope's tabulated quadrupole moment Q (Stone, IAEA, INDC(NDS)-0833, 2021). A site's number counts its element's sites in the structure's order.", "The remaining notes are on the crystal's structure and ground state.", "In a wide-gap oxide of Ti, V, Nb, Ta, Mo or W, the gap in r²SCAN is typically 0 to 15% below the measured edge of absorption, by our tests."], "caution": "Some of these results are doubtful; see the notes after them.", "values": {"sites": {"Ca1": {"Vzz_1e21_V_per_m2": -0.76, "asymmetry": 0.37, "isotope": "43Ca", "quadrupole_coupling_size_MHz": 0.753, "highest_NQR_line_MHz": 0.159}, "Ca2": {"Vzz_1e21_V_per_m2": -1.37, "asymmetry": 0.68, "isotope": "43Ca", "quadrupole_coupling_size_MHz": 1.36, "highest_NQR_line_MHz": 0.276}, "Zr1": {"Vzz_1e21_V_per_m2": 3.98, "asymmetry": 0.33, "isotope": "91Zr", "quadrupole_coupling_size_MHz": 17.0, "highest_NQR_line_MHz": 4.98}, "Zr2": {"Vzz_1e21_V_per_m2": 5.99, "asymmetry": 0.83, "isotope": "91Zr", "quadrupole_coupling_size_MHz": 25.5, "highest_NQR_line_MHz": 6.93}, "Ti1": {"Vzz_1e21_V_per_m2": -9.29, "asymmetry": 0.19, "Vzz_axis": "towards a neighbouring O", "isotope": "49Ti", "quadrupole_coupling_size_MHz": 55.5, "highest_NQR_line_MHz": 11.8}, "Ti2": {"Vzz_1e21_V_per_m2": 2.37, "asymmetry": 0.74, "Vzz_axis": "at 76° to its shortest bond (to O)", "isotope": "49Ti", "quadrupole_coupling_size_MHz": 14.2, "highest_NQR_line_MHz": 2.86}, "Ti3": {"Vzz_1e21_V_per_m2": 3.49, "asymmetry": 0.95, "Vzz_axis": "at 41° to its shortest bond (to O)", "isotope": "49Ti", "quadrupole_coupling_size_MHz": 20.8, "highest_NQR_line_MHz": 4.03}, "Ti4": {"Vzz_1e21_V_per_m2": -3.01, "asymmetry": 0.7, "Vzz_axis": "at 63° to its shortest bond (to O)", "isotope": "49Ti", "quadrupole_coupling_size_MHz": 18.0, "highest_NQR_line_MHz": 3.65}, "O1": {"Vzz_1e21_V_per_m2": -1.24, "asymmetry": 0.77, "isotope": "17O", "quadrupole_coupling_size_MHz": 0.766, "highest_NQR_line_MHz": 0.21}, "O2": {"Vzz_1e21_V_per_m2": 1.16, "asymmetry": 0.67, "isotope": "17O", "quadrupole_coupling_size_MHz": 0.719, "highest_NQR_line_MHz": 0.201}, "O3": {"Vzz_1e21_V_per_m2": 1.61, "asymmetry": 0.74, "isotope": "17O", "quadrupole_coupling_size_MHz": 0.997, "highest_NQR_line_MHz": 0.275}, "O4": {"Vzz_1e21_V_per_m2": 1.13, "asymmetry": 0.76, "isotope": "17O", "quadrupole_coupling_size_MHz": 0.7, "highest_NQR_line_MHz": 0.193}, "O5": {"Vzz_1e21_V_per_m2": -0.9, "asymmetry": 0.47, "isotope": "17O", "quadrupole_coupling_size_MHz": 0.559, "highest_NQR_line_MHz": 0.161}, "O6": {"Vzz_1e21_V_per_m2": 1.63, "asymmetry": 0.39, "isotope": "17O", "quadrupole_coupling_size_MHz": 1.01, "highest_NQR_line_MHz": 0.295}, "O7": {"Vzz_1e21_V_per_m2": 2.81, "asymmetry": 0.77, "isotope": "17O", "quadrupole_coupling_size_MHz": 1.74, "highest_NQR_line_MHz": 0.477}, "O8": {"Vzz_1e21_V_per_m2": 3.15, "asymmetry": 0.7, "isotope": "17O", "quadrupole_coupling_size_MHz": 1.95, "highest_NQR_line_MHz": 0.542}, "O9": {"Vzz_1e21_V_per_m2": 1.11, "asymmetry": 0.64, "isotope": "17O", "quadrupole_coupling_size_MHz": 0.684, "highest_NQR_line_MHz": 0.192}, "O10": {"Vzz_1e21_V_per_m2": 1.3, "asymmetry": 0.11, "isotope": "17O", "quadrupole_coupling_size_MHz": 0.805, "highest_NQR_line_MHz": 0.241}, "O11": {"Vzz_1e21_V_per_m2": -1.61, "asymmetry": 0.62, "isotope": "17O", "quadrupole_coupling_size_MHz": 0.999, "highest_NQR_line_MHz": 0.282}, "O12": {"Vzz_1e21_V_per_m2": 1.39, "asymmetry": 0.43, "isotope": "17O", "quadrupole_coupling_size_MHz": 0.859, "highest_NQR_line_MHz": 0.249}, "O13": {"Vzz_1e21_V_per_m2": -1.28, "asymmetry": 0.78, "isotope": "17O", "quadrupole_coupling_size_MHz": 0.791, "highest_NQR_line_MHz": 0.217}, "O14": {"Vzz_1e21_V_per_m2": -1.59, "asymmetry": 0.13, "isotope": "17O", "quadrupole_coupling_size_MHz": 0.984, "highest_NQR_line_MHz": 0.294}}}, "structure": {"cell": {"a": 7.208, "b": 7.234, "c": 11.358, "alpha": 81.01, "beta": 80.86, "gamma": 60.6}, "sites": [["Ca", "2i", -0.0001, 0.2545, 0.4901], ["Ca", "2i", 0.2524, -0.0005, 0.9997], ["Zr", "2i", 0.2555, 0.4982, 0.9751], ["Zr", "2i", 0.4981, 0.2566, 0.4733], ["Ti", "2i", 0.0828, 0.9789, 0.753], ["Ti", "2i", 0.1275, 0.3758, 0.7458], ["Ti", "2i", 0.3575, 0.1349, 0.2479], ["Ti", "2i", 0.3736, 0.6297, 0.2516], ["O", "2i", 0.0395, 0.3806, 0.9174], ["O", "2i", 0.0672, 0.7218, 0.2857], ["O", "2i", 0.0778, 0.3386, 0.2821], ["O", "2i", 0.1098, 0.8281, 0.9014], ["O", "2i", 0.1628, 0.894, 0.6037], ["O", "2i", 0.21, 0.3766, 0.5709], ["O", "2i", 0.2447, 0.9454, 0.222], ["O", "2i", 0.2986, 0.0561, 0.7778], ["O", "2i", 0.3396, 0.4256, 0.7915], ["O", "2i", 0.3778, 0.6183, 0.0824], ["O", "2i", 0.3803, 0.2037, 0.0737], ["O", "2i", 0.3791, 0.6245, 0.4206], ["O", "2i", 0.3827, 0.0356, 0.4158], ["O", "2i", 0.4441, 0.3357, 0.2905]], "relaxed_in": "r²SCAN", "starting_structure": "a calculated one from the Materials Project"}, "ground_state": {"method": "r²SCAN", "program": "dft", "energy_above_hull_meV_per_atom": 0, "magnetic_order": "none"}, "notes_on_the_results": {"notes": ["Where the asymmetry is near 1, Vzz's sign and axis say little."]}, "run_times": {"this_property": ["r²SCAN single point with electric field gradients (44 atoms, 75 k-points): 25 s on 16 vCPUs (AMD EPYC)."]}}